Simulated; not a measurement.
{"formula": "SbF3", "space_group": "R-3", "property": "spin–orbit splittings at the band edges", "method": {"name": "r²SCAN with spin–orbit coupling", "program": "dft", "known_error": "In our tests on 11 semiconductors with no atom heavier than tellurium, r²SCAN's split-off energies were typically 5% under the measured ones (in Carrier and Wei, arXiv:cond-mat/0403409), while its gaps are usually too narrow, and its spin splittings have had only one test against measurement (Sakano et al., arXiv:1205.3005)."}, "notes": ["The bands, and so the gap, were made self-consistent with spin–orbit coupling, with no atom moved.", "The crystal has an inversion, which with time reversal keeps every level twofold, so no band's spins are split.", "Coordinates of k are in the reciprocal axes of the conventional cell.", "The remaining notes are on the crystal's structure and ground state.", "In a crystal of molecules, the gap in r²SCAN+rVV10 was typically 35 to 45% narrower than by G₀W₀ in our tests."], "structure": {"cell": {"a": 6.249, "c": 14.235}, "sites": [["Sb", "6c", 0, 0, 0.1394], ["F", "18f", 0.0201, 0.2564, 0.2243]], "relaxed_in": "r²SCAN+rVV10", "starting_structure": "a calculated one from the Open Quantum Materials Database"}, "values": {"r²SCAN_gap_without_the_coupling_eV": 5.12, "r²SCAN_gap_with_the_coupling_eV": 5.08, "valence_top_at": "Γ", "conduction_bottom_at": "zone-boundary point k = (0.5, 0, 0.5)", "valence_spin_splitting_meV": 0, "valence_spin_splitting_coefficient_α_eV_Å": 0, "conduction_spin_splitting_meV": 0, "conduction_spin_splitting_coefficient_α_eV_Å": 0}, "measured": ["Measured on SbF3 (Ama2): optical gap 4.3 eV (UV-vis-NIR absorption edge)."], "ground_state": {"method": "r²SCAN+rVV10", "program": "dft", "energy_above_hull_meV_per_atom": 78, "magnetic_order": "none"}, "notes_on_the_results": {"notes": ["Without the coupling, neither edge is a threefold level that lies clear of the other bands, so no split-off energy is given.", "The remaining notes are on the crystal's structure and ground state.", "The crystal lies 78 meV per atom above another structure of this formula, a measured one (COD 1527327) in space group Ama2."]}, "run_times": {"this_property": ["r²SCAN single point, 2 runs (8 atoms): 5 s (4×4×4 k-mesh) and 13 s (7×7×7 k-mesh) on 4 vCPUs (Intel Xeon).", "r²SCAN single point with band energies, 4 runs (8 atoms, 4×4×4 k-mesh): from 8 s (bands at 41 k-points) to 11 s (bands at 81 k-points) on 4 vCPUs (Intel Xeon), summing to 36 s.", "r²SCAN+SOC single point with band energies (8 atoms, 4×4×4 k-mesh, with a search for the band edges over many further k-points): 5 s on 16 vCPUs (AMD EPYC).", "Together these used 4.9 vCPU-minutes."]}}